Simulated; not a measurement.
{"formula": "Ba10CaY4Cu15O35", "space_group": "P-1", "property": "band gap", "method": {"name": "HSE06, without phonons or spin–orbit coupling", "program": "dft", "known_error": "In our tests HSE06 gave no result for about one crystal in 500."}, "notes": ["The remaining notes are on the crystal's structure and ground state.", "Without a U, r²SCAN can turn an insulating oxide or halide with moments into a metal.", "r²SCAN can give a metal moments that are too large, or that the real one lacks, and can choose the wrong order."], "values": {"band_gap_eV": null}, "structure": {"cell": {"a": 8.552, "b": 8.615, "c": 12.273, "alpha": 73.61, "beta": 81.84, "gamma": 89.45}, "sites": [["Ba", "2i", 0.063, 0.126, 0.6851], ["Ba", "2i", 0.136, 0.2724, 0.3183], ["Ba", "2i", 0.2634, 0.5268, 0.6821], ["Ba", "2i", 0.3359, 0.673, 0.318], ["Ba", "2i", 0.463, 0.9275, 0.682], ["Ca", "1a", 0, 0, 0], ["Y", "2i", 0.1996, 0.3977, 0.0001], ["Y", "2i", 0.3977, 0.8003, 0], ["Cu", "1g", 0, 0.5, 0.5], ["Cu", "2i", 0.0704, 0.6424, 0.1459], ["Cu", "2i", 0.1288, 0.759, 0.8541], ["Cu", "2i", 0.2, 0.9001, 0.4999], ["Cu", "2i", 0.2702, 0.041, 0.146], ["Cu", "2i", 0.3286, 0.1578, 0.8542], ["Cu", "2i", 0.4, 0.3001, 0.4996], ["Cu", "2i", 0.4705, 0.4411, 0.1472], ["O", "1h", 0.5, 0.5, 0.5], ["O", "2i", 0.0243, 0.5486, 0.8783], ["O", "2i", 0.0316, 0.5626, 0.3415], ["O", "2i", 0.0775, 0.1547, 0.1265], ["O", "2i", 0.1003, 0.7004, 0.4988], ["O", "2i", 0.1282, 0.256, 0.8734], ["O", "2i", 0.1682, 0.8358, 0.6584], ["O", "2i", 0.1795, 0.8469, 0.1262], ["O", "2i", 0.2301, 0.948, 0.8736], ["O", "2i", 0.2325, 0.9638, 0.3413], ["O", "2i", 0.2745, 0.5501, 0.1219], ["O", "2i", 0.2993, 0.0999, 0.5009], ["O", "2i", 0.3232, 0.6476, 0.8781], ["O", "2i", 0.369, 0.2369, 0.6581], ["O", "2i", 0.377, 0.2502, 0.1221], ["O", "2i", 0.4258, 0.3478, 0.8779], ["O", "2i", 0.4317, 0.3635, 0.3405], ["O", "2i", 0.4757, 0.9514, 0.1215]], "relaxed_in": "r²SCAN", "starting_structure": "a calculated one from the Materials Project"}, "ground_state": {"method": "r²SCAN", "program": "dft", "energy_above_hull_meV_per_atom": 15, "band_gap_eV": 0.0, "magnetic_order": "antiferromagnetic"}, "notes_on_the_results": {"notes": ["HSE06 gave no result. By the plan of the DFT code, the quick way to the hybrid's levels needs more memory than this cell's run had here, and no run with more gave a result. Another build or program may need far less."]}, "run_times": {"this_property": ["The DFT code, check of an input that wasn't run, unfinished: 13 s on 32 vCPUs (Intel Xeon)."]}}